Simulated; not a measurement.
{"formula": "FeNi9Sb2", "space_group": "P4/mmm", "property": "magnetic ground state among collinear orders", "method": {"name": "r²SCAN", "program": "dft", "known_error": "On metals of V to Ni other than oxides and halides in our tests, it told rightly whether a magnet has a net moment or is an antiferromagnet in 82 of 96, made strong magnets' net moments 14% too large on average, and gave moments to 13 of 22 that have no magnetic order. Its competing phases and elements may have used any of our builds. Put on one zero, their energies agreed within 0.13 meV per atom in nine of ten, but about one magnetic run in fifty ended in another state."}, "notes": ["The moments are spins alone, and a site's is that within a sphere whose radius is about 0.4 of its atom's shortest bond.", "A label such as Ni1 counts that element's sites, in the structure's order.", "The values with spin–orbit coupling rest on a further run, with no atom moved and the spins started along c. All the others leave it out.", "r²SCAN puts the magnetic metals Cr, Fe and Co too low in energy beside many of their compounds, so one that has been made can seem unstable, most of all where that element is among its competing phases.", "Plain r²SCAN's moments in the antiferromagnetic metals that we tested were about right where the measured ones are large, but 1 to 2 μB too high where those are about 2 μB or less. Plain r²SCAN also gives moments, small or large, to many metals that have no magnetic order."], "caution": "Some of these results are doubtful; see the notes after them.", "structure": {"cell": {"a": 3.652, "c": 10.813}, "sites": [["Fe", "1a", 0, 0, 0], ["Ni", "1c", 0.5, 0.5, 0], ["Ni", "2e", 0, 0.5, 0.5], ["Ni", "2h", 0.5, 0.5, 0.33], ["Ni", "4i", 0, 0.5, 0.1537], ["Sb", "2g", 0, 0, 0.3268]], "relaxed_in": "r²SCAN", "starting_structure": "a calculated one from the Alexandria database"}, "values": {"magnetic_order": "antiferromagnetic", "kind_of_order_is_decided_in_this_method": false, "net_moment_μB_per_formula_unit": 0.0, "site_moments_μB": {"Fe": [3.25, -3.25], "Ni1": [0.76, -0.76], "Ni3": [0.07, -0.07], "Ni4": [0.52, -0.52]}, "with_spin_orbit": {"sizes_of_spin_moments_μB": {"Fe": 3.24, "Ni": {"from": 0.0, "to": 0.76}}}, "without_it_on_the_same_k_points": {"sizes_of_spin_moments_μB": {"Fe": 3.25, "Ni": {"from": 0.0, "to": 0.76}}}, "list_of_orders": [{"order": "the ground state's order (spins opposed in none of the Fe–Fe pairs at 3.65 Å and all at 10.81 Å)", "energy_meV_per_magnetic_atom": -0.4}, {"order": "parallel spins", "energy_meV_per_magnetic_atom": 0}, {"order": "spins opposed in 1/4 of the Fe–Fe pairs at 3.65 Å and none at 10.81 Å", "energy_meV_per_magnetic_atom": 24}, {"order": "spins opposed in half of the Fe–Fe pairs at 3.65 Å and all at 10.81 Å", "energy_meV_per_magnetic_atom": 44}, {"order": "spins opposed in all of the Fe–Fe pairs at 3.65 Å and all at 10.81 Å", "energy_meV_per_magnetic_atom": 48}]}, "ground_state": {"method": "r²SCAN", "program": "dft", "energy_above_hull_meV_per_atom": 41}, "notes_on_the_results": {"notes": ["By their coarse meshes of k-points, the list's energies can be several meV off.", "The magnetic order is undecided, since the lowest states are too close to rank with confidence. One of them has a net moment of 5.9 μB per formula unit, and the values are for another. Spins are parallel out to 7.30 Å, and opposed in all of the Ni4–Ni4 pairs at 7.49 Å and in none of the Fe–Ni4 pairs at 7.71 Å. The spins form (001) layers 1.7 to 7.5 Å apart, three up and three down.", "This is the lowest state found from nine collinear starts. The list's distances and energies, per magnetic atom, are from rougher runs with fewer k-points, on the structure relaxed from parallel spins. With the full k-points, and relaxed only where that promised a gain, this state lies 0.4 meV per magnetic atom below parallel spins. Relaxing this order promised next to no gain, so its structure is the one to which the parallel start relaxed. The list leaves out further states, from +44 up. The atoms that count as magnetic here are all of the Fe and 5/9 of the Ni."]}}